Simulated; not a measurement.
{"formula": "NiCo2F6", "space_group": "P4_2/mnm", "property": "Bader charges", "method": {"name": "r²SCAN+U (U = 2.4 eV on Ni and 2.3 eV on Co), with Bader's analysis of the density", "program": "our DFT code", "known_error": "In our tests on over 100 crystals, our DFT code's and VASP's mean charges of an element differed by 0.01 e in the median, and by about 0.3 e at most, in perchlorates, where our DFT code's match a calculation with all the electrons."}, "notes": ["A Bader charge is not an oxidation state: in a salt it's usually smaller, and in an alloy it also counts how the atoms share the space.", "Our own script averages the atoms' charges, and gives any maximum of the density on a bond between two like atoms of a non-metal or metalloid to those atoms.", "The remaining notes are on the crystal's structure and ground state.", "In our tests on five chlorides and bromides, the gap in r²SCAN with a U was up to 1.5 eV too narrow. We have tested no fluoride, whose gap may be several eV too narrow.", "r²SCAN+U can choose the wrong magnetic order, or give one to a crystal that really has none."], "structure": {"cell": {"a": 4.683, "c": 9.443}, "sites": [["Ni", "2a", 0, 0, 0], ["Co", "4e", 0, 0, 0.3336], ["F", "4f", 0.3018, 0.3018, 0], ["F", "8j", 0.3048, 0.3048, 0.3359]], "relaxed_in": "r²SCAN+U (U = 2.4 eV on Ni and 2.3 eV on Co)", "starting_structure": "a calculated one from the Alexandria database"}, "values": {"mean_charges_e": {"Ni": 1.51, "Co": 1.56, "F": -0.77}, "mean_basin_volumes_Å3": {"Ni": 8.8, "Co": 9.2, "F": 12.7}}, "ground_state": {"method": "r²SCAN+U", "program": "our DFT code", "energy_above_hull_meV_per_atom": 0, "magnetic_order": "antiferromagnetic"}, "run_times": {"this_property": ["Our DFT code, r²SCAN+U single point with Bader charges (18 atoms, 192 k-points, spin-polarised): 22 s on 16 vCPUs (AMD EPYC)."]}}